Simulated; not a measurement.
{"formula": "La3Ga5SnO14", "space_group": "P321", "property": "point defect", "of": {"defect": "Ga on Sn's site"}, "method": {"name": "HSE06 supercell at one k-point, with the atoms held where r²SCAN left them after a search in PBEsol, and corrected for its size", "program": "VASP 6.6.1, with our DFT code for the band gap and the permittivities, and pydefect 0.10.1 for the correction", "known_error": "This sort of defect wasn't checked systematically, but donors' levels deeper than 0.1 eV were 0.3 eV from measured ones on average, and anion vacancies' 0.5 eV; it binds localised holes less deeply than our study in r²SCAN, by up to 2 eV in the widest gaps."}, "notes": ["Only the nearest neighbours are listed, so longer bonds may be left out.", "The remaining notes are on the crystal's structure and ground state.", "The gap in r²SCAN is typically 20 to 30% too narrow, by our tests."], "caution": "Some of these results are doubtful; see the notes after them.", "structure": {"cell": {"a": 8.281, "c": 5.167}, "sites": [["La", "3e", 0.4279, 0, 0], ["Ga", "2d", "1/3", "2/3", 0.4697], ["Ga", "3f", 0.7558, 0, 0.5], ["Sn", "1a", 0, 0, 0], ["O", "2d", "1/3", "2/3", 0.8191], ["O", "6g", 0.0828, 0.2266, 0.7585], ["O", "6g", 0.147, 0.6886, 0.3049]], "relaxed_in": "r²SCAN", "starting_structure": "a measured one from the Crystallography Open Database"}, "values": {"host_band_gap_eV": 5.18, "stable_charges": null, "transition_levels": [{"charges": "+2/-1", "above_valence_band_eV": null, "below_conduction_band_eV": null}]}, "ground_state": {"method": "r²SCAN", "program": "our DFT code", "energy_above_hull_meV_per_atom": 0, "magnetic_order": "none"}, "notes_on_the_results": {"notes": ["By its imaginary polar vibration the perfect crystal would distort at 0 K, and these numbers are for the undistorted form.", "Charges from +3 to −1 were calculated, in a supercell of 69 atoms whose images lie 9.8 Å apart. There, at one mean-value k-point, away from Γ, VASP relaxed 18 defect structures with PBEsol, and then, with r²SCAN, the best at each charge that the defect held. A relaxation stops, often at its first step in the second functional, once it is predicted to gain under 4 meV more in the first or 8 meV in the second, and that gain is counted. One that runs out of steps may have up to 50 meV left. The size correction (after Kumagai and Oba) uses a static permittivity taken as 19 to 112 by axis. In our DFT code's perturbation theory with r²SCAN a polar vibration is imaginary, at 20i cm⁻¹, so the crystal has no static permittivity of its own, and that vibration is taken as real and very soft.", "VASP then ran HSE06 on five of the defect's structures and on the perfect cell, with the atoms held. Those are the states that were stable in r²SCAN or might become so, and the hybrid hasn't tested any other charge. The valence-band top is the perfect cell's highest level, moved by r²SCAN's step from its k-point to the true top, and the gap of 5.2 eV is HSE06's by our DFT code. These values leave out spin–orbit coupling, which hardly changes the ground state's gap.", "The study in r²SCAN has these doubts. The closed shell at a charge of +1 came out unstable beside a stable open one, from whose structure it wasn't started. So a lower form or spin of it may have been missed, and its energy and levels aren't settled. By this method a hole also traps itself in the perfect crystal, by 0.78 eV, so no more than the rest of its depth binds it to the defect. The hybrid ran only on its structures, so a level beside a charge of +1 isn't settled here either.", "As the Fermi level rises through the gap, the defect's charge seems to go from +2 to −1. (+2/−1) isn't settled, and came out 1.15 eV above the valence-band top and 4.03 eV below the conduction-band bottom. It takes more than one electron at once (negative U), and there the charge +1 lies 0.05 eV higher and 0 lies 0.18 eV higher.", "Counting from the valence-band top, the study from r²SCAN's energies, in the same gap, has (+2/0) unsettled at 1.01 eV; (0/−1) at 1.33 eV. That study's energy at a charge of 0 isn't plain r²SCAN's, whose self-interaction tends to spread a carrier. The trapped hole's energy is taken from its orbital, as calculated in the same structure without that carrier. Not all of that study's levels are settled.", "At a charge of −1, it has 6 O at 2.01 Å, where Sn had 6 O at 2.06 Å. At a charge of +2, with one unpaired electron and 91% of the atoms' spin on two O, it has 5 O at 1.88 to 2.02 Å, where Sn had 6 O at 2.06 Å (of which 1 O is now 2.74 Å away), and lies 0.3 Å off the site, and one O atom has moved 1.6 Å off its site, and two O have formed a bond of 1.34 Å.", "At a charge of +2, HSE06 leaves a force of 1.4 eV/Å, net of any in the perfect cell, on an atom, so that state might gain up to some tenths of an eV by relaxing. With self-interaction taken out, the study in r²SCAN traps a hole 1.33 eV from the valence-band top, at a charge of 0. Methods can differ by half an eV or more on such a carrier, even on one structure.", "HSE06 often makes so wide a gap too narrow, by a few tenths of an eV or, in the widest, by over 2 eV, so levels may lie further from one edge or both than is given, and one just inside the true gap may be missed."]}, "run_times": {"this_property": ["Our DFT code, r²SCAN single point (23 atoms, 36 k-points): 14 s on 4 vCPUs (AMD EPYC).", "Our DFT code, HSE06 single point with band energies (23 atoms, 36 k-points, bands at 1 k-point): 1.8 min on 16 vCPUs (AMD EPYC).", "Our DFT code, r²SCAN single point with band energies (23 atoms, 72 k-points, bands at 4 k-points): 20 s on 4 vCPUs (AMD EPYC).", "Our DFT code, r²SCAN DFPT Γ-point phonons, permittivity and Born charges with their ground state (23 atoms, 36 k-points, further k-points of its own for the field's response): 80 s on 16 vCPUs (AMD EPYC).", "pydefect, finite-size charge corrections, 28 runs: 2 to 9 s each on 4 vCPUs, summing to 95 s.", "Its runs, timed or not, include those on the perfect crystal, and the semilocal search for the defect's structures."]}}